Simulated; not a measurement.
{"formula": "MnNiPdAl", "space_group": "I-4m2", "property": "optical response and colour of a metal", "method": {"name": "r²SCAN", "program": "dft", "known_error": "In our tests on 21 metals, its reflectance near 633 nm missed the measured one by 4 percentage points in the median, but by 19 to 28 in copper, TiN and AuAl₂, and in an earlier test by 38 in VN."}, "notes": ["The spectrum is that of independent particles, without local fields or spin–orbit coupling. The free electrons' damping isn't calculated, but taken as 0.1 eV. The transitions between bands are smeared by 0.1 eV, and their lifetimes, which would smooth peaks and dips, are left out.", "A reflectance is a flat surface's at normal incidence, and the colour is that of its mirror reflection in daylight. They and ε are means over polarisations. The film is free-standing and has that mean ε, and the sunlight is AM1.5G. The sphere is far smaller than the wavelength, and a value for a range is a mean over photon energy.", "These are the figures of the magnetic order that is given, and can change much with that order. The plasma energy and colour can be far off if the moments are false.", "The lowest plasmon is taken as the first energy at which ε₁ rises through zero with an ε₂ under 2, or under 5 if that zero is sharp. The strongest peak of energy loss can lie far higher. Over 8 eV ε₁ often grazes zero, so the plasmon can be many eV wide, and another zero could have counted. Its energy hasn't been tested against measurement.", "The remaining notes are on the crystal's structure and ground state.", "r²SCAN can give a metal moments that are too large, or that the real one lacks, and can choose the wrong order."], "values": {"unscreened_plasma_energy_of_free_electrons_eV": 6.76, "least_unscreened_plasma_energy_over_polarisations_eV": 6.06, "polarisation_of_plasmon_and_onset": "along c", "lowest_plasmon_eV": 15.99, "interband_onset_eV": null, "reflectance_percent": {"450 nm": 43, "550 nm": 48, "633 nm": 52, "650 nm": 53}, "permittivity_at_633_nm": {"ε1": -2.0, "ε2": 12}, "interband_ε2": {"0.5 eV": 18, "0.75 eV": 11, "1 eV": 13, "1.25 eV": 10, "1.5 eV": 9.6, "2 eV": 12, "3 eV": 10, "5 eV": 7.0}, "plasmonic_quality_−ε1/ε2_at_633_nm": 0.17, "colour_CIELAB": {"L*": 75, "a*": 1, "b*": 5, "C*": 5}, "sunlight_absorbed_by_an_opaque_piece_percent": 38, "daylight_through_a_10_nm_film_percent": 35, "width_of_hyperbolic_range_eV": 0.0, "absorption_of_a_small_sphere_in_water_um2_per_um3": {"400 to 700 nm": 22, "700 to 1350 nm": 6.9}, "mean_interband_ε2_from_800_to_2500_nm": 11}, "structure": {"cell": {"a": 4.023, "c": 6.589}, "sites": [["Mn", "2a", 0, 0, 0], ["Ni", "2c", 0, 0.5, 0.25], ["Pd", "2d", 0, 0.5, 0.75], ["Al", "2b", 0, 0, 0.5]], "relaxed_in": "r²SCAN", "starting_structure": "a calculated one from the Alexandria database"}, "ground_state": {"method": "r²SCAN", "program": "dft", "energy_above_hull_meV_per_atom": 58, "magnetic_order": "ferromagnetic"}, "notes_on_the_results": {"notes": ["The free electrons' plasma energy is 6.76 eV (6.1 across c and 8.0 along c). The plasmon is given for light polarised along c, where the crystal conducts best. That polarisation's ε₁ first rises through zero at 3.06 eV, but with an ε₂ of 8.8 that is too damped to count as a plasmon. The lowest zero that is sharp, or has little loss, is the plasmon at 15.99 eV.", "Up to 8 eV, the mean ε₂ of the transitions between bands has local peaks of 12 at 2.1 eV and 11 at 3.9 eV. For light polarised along c, the ε₂ of the transitions between bands is already over 1 at 0.3 eV, the lowest energy that is looked at, so no onset is given. A clear window, in which it stays under 1 just above the plasmon, is looked for only where the plasmon lies under 5 eV.", "At 633 nm, depending on the polarisation, it reflects 49% across c and 57% along c, a contrast of 7 points by the unrounded values.", "The absorption of a small sphere of it in water has no strong, clear peak between 0.5 and 5 eV, but rises to 64 μm² per μm³ by 5 eV. The sphere's plasmon needs ε₁ near −3.5 and a small ε₂.", "From 5.04 eV to 5.44 eV, ε₁ is negative for one polarisation and positive for another, and that is the widest of several such stretches. But to count as hyperbolic it has to be larger in size than ε₂ in both, and no such range is 0.05 eV wide. Within that stretch it comes nearest at 5.20 eV, where ε is 0.48 + 7.2i across c and −0.96 + 7.0i along c."]}, "run_times": {"this_property": ["r²SCAN single point with independent-particle optics (4 atoms, 4,000 k-points, 64 bands, k·p interpolation between the k-points, spin-polarised): 7.3 min on 4 vCPUs (Intel Xeon)."]}}